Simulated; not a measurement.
{"formula": "Cs2LiIrCl6", "space_group": "P-3m1", "property": "orbital make-up of the electronic states", "method": {"name": "r²SCAN+rVV10, with Löwdin's projections of the states", "program": "our DFT code", "known_error": "In our tests on 61 crystals, our DFT code and VASP agreed within 0.05 eV on a centre and 1 point on a share nine times in ten, but another choice of orbitals often changes a share by 10 to 60% of itself, and typically moves a centre by 0.1 eV, or by 0.3 for an early metal's d and 0.7 for a metal's p."}, "notes": ["Our DFT code projects the states on free atoms' orbitals, made orthogonal by Löwdin's method, and our own script averages over energy, so counts and shares are approximate.", "A shell's centre is the mean energy of the middle 80% of its filled states, over all its element's atoms, and its marks are the means around their 10% and 90% points. Its count includes its share of the bonds, so a formally empty shell has one too.", "Energies are from the valence-band top, and states are counted down to −12 eV, or −17 for Cs 5p and Cl 3p. A shell may have gaps between its marks, so its centre is a mean and needn't be a level. Weight in a distant band can pull a mark far out, and the centre too.", "The shares of the highest filled and the lowest empty state are means over any states that are degenerate with them. Those within 0.3 eV can differ, since a flatter band nearby can outweigh that state.", "The rest of the states lies in shells that aren't named, such as most elements' outer s, or in no orbital, as between the atoms. Most metals' empty p shells aren't projected on, so their neighbours' counts and shares take in part of that weight.", "The empty d shell of Cs isn't projected on, so the other atoms' shares take in part of that weight.", "These states are calculated without spin–orbit coupling, which would split Cs 5p and Ir 5d.", "The remaining notes are on the crystal's structure and ground state.", "In our tests on compounds of Rh, Ir, Pd, Pt or Au with oxygen or a halogen, the gap in r²SCAN+rVV10 was typically 30 to 50% narrower than HSE06's, which may itself be too wide.", "With spin–orbit coupling a gap in r²SCAN+rVV10 is usually too narrow, so it needn't be nearer the real one than the gap without."], "structure": {"cell": {"a": 7.107, "c": 5.963}, "sites": [["Cs", "2d", "1/3", "2/3", 0.247], ["Li", "1a", 0, 0, 0], ["Ir", "1b", 0, 0, 0.5], ["Cl", "6i", 0.1565, 0.8435, 0.7301]], "relaxed_in": "r²SCAN+rVV10", "starting_structure": "a calculated one, made by putting other elements into a structure from the Materials Project or the Crystallography Open Database and relaxing it with the learned potential PET-OMat"}, "values": {"filled_shells": {"Cs 5p": {"electrons_per_atom": 6.0, "centre_eV": -7.3, "lower_mark_eV": -7.4, "upper_mark_eV": -6.7}, "Ir 5d": {"electrons_per_atom": 7.4, "centre_eV": -2.2, "lower_mark_eV": -4.9, "upper_mark_eV": -0.1}, "Cl 3p": {"electrons_per_atom": 5.5, "centre_eV": -2.98, "lower_mark_eV": -4.9, "upper_mark_eV": -1.4}}, "shares_within_0.3_eV_of_the_valence_band_top_percent": {"Ir 5d": 63, "Cl 3p": 35, "the rest": 2}, "shares_within_0.3_eV_of_the_conduction_band_bottom_percent": {"Ir 5d": 52, "Cl 3p": 37, "the rest": 11}, "shares_of_the_highest_filled_state_percent": {"Ir 5d": 62, "Cl 3p": 37, "the rest": 1}, "shares_of_the_lowest_empty_state_percent": {"Ir 5d": 52, "Cl 3p": 34, "the rest": 13}}, "ground_state": {"method": "r²SCAN+rVV10", "program": "our DFT code", "energy_above_hull_meV_per_atom": 0, "magnetic_order": "none"}, "notes_on_the_results": {"notes": ["The highest energy at which Cs 5p holds most of the states is −7.15 eV, and the next band begins 1.40 eV above that."]}, "run_times": {"this_property": ["Our DFT code, r²SCAN+rVV10 single point with density of states (10 atoms, 80 k-points, 810-point k-mesh for the density of states): 16 s on 16 vCPUs (Intel Xeon)."]}}